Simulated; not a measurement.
{"formula": "C7H5KOS", "space_group": "C2/c", "property": "Seebeck coefficient against doping and temperature", "of": {"carriers": "electrons"}, "method": {"name": "Boltzmann equation at a constant relaxation time, on r²SCAN's bands with spin–orbit coupling and without rVV10", "program": "The DFT code and BoltzTraP2 26.3.1", "known_error": "In our only tests with gaps over 1 eV in r²SCAN, on three oxides and TiCoSb, whose gaps reach 2.2 eV, it fell short of all 14 measured coefficients, typically by a third. Our checks add no k-points between the lines that a note describes, so a value can occasionally be off by several times what they show, above all where many bands cross near an edge, as in a supercell."}, "notes": ["Each mass is that of one parabolic band with as many electrons and the same conductivity or Seebeck coefficient.", "The values without an axis are for grains of all orientations side by side. In so low a symmetry the axes are the conductivity's principal ones, which are found anew at each doping and temperature.", "While one sign of carrier conducts, the coefficient depends on how the relaxation time changes with energy, and not on its length. The second set of values has scattering in proportion to the density of states, which in doped crystals missed measurements by more, nearly always falling short, and sometimes had the wrong sign.", "The highest power factor is sought among the dopings of 10¹⁷ to 10²¹ per cm³ that give the coefficient the carriers' own sign, and leave the Fermi level within 0.5 eV of the gap.", "Doping only moves the Fermi level in the static crystal's bands, which is crude at 10²¹ per cm³. Phonon drag and polarons are left out, and whether the crystal can be so doped or so heated isn't calculated.", "The remaining notes are on the crystal's structure and ground state.", "The gap in r²SCAN+rVV10 is typically 20 to 30% too narrow, by our tests."], "values": {"net_doping_per_cm3": [1e+18, 1e+19, 1e+20, 1e+21], "seebeck_coefficient_microvolt_per_K": {"300 K": [-577, -379, -189, -58], "600 K": [-671, -473, -278, -108], "900 K": [-722, -523, -326, -139]}, "seebeck_coefficient_with_scattering_by_density_of_states_microvolt_per_K": {"300 K": [-525, -327, -136, 13], "600 K": [-610, -411, -215, -41], "900 K": [-664, -466, -269, -83]}, "seebeck_coefficient_by_axis_microvolt_per_K": {"best conducting": {"300 K": [-568, -370, -176, -62], "600 K": [-650, -452, -256, -118], "900 K": [-734, -535, -338, -150]}, "second": {"300 K": [-587, -390, -201, null], "600 K": [-684, -486, -290, null], "900 K": [null, null, null, null]}, "third": {"300 K": [-582, -384, -197, -91], "600 K": [-691, -493, -299, -125], "900 K": [-734, -536, -338, -144]}}, "conductivity_over_relaxation_time_1e18_per_ohm_m_s": {"300 K": [0.012, 0.12, 1.1, 6.0], "600 K": [0.0075, 0.074, 0.71, 4.8], "900 K": [0.0051, 0.051, 0.49, 3.8]}, "conductivity_over_relaxation_time_by_axis_1e18_per_ohm_m_s": {"best conducting": {"300 K": [0.017, 0.17, 1.6, 8.0], "600 K": [0.0094, 0.093, 0.87, 6.4], "900 K": [0.0065, 0.065, 0.63, 5.1]}, "second": {"300 K": [0.013, 0.13, 1.3, null], "600 K": [0.009, 0.09, 0.87, null], "900 K": [null, null, null, null]}, "third": {"300 K": [0.0057, 0.057, 0.53, 3.7], "600 K": [0.004, 0.04, 0.38, 3.0], "900 K": [0.0029, 0.029, 0.29, 2.4]}}, "fermi_level_above_the_conduction_band_bottom_eV": {"300 K": [-0.11, -0.05, 0.01, 0.13], "600 K": [-0.29, -0.18, -0.05, 0.1], "900 K": [-0.5, -0.33, -0.14, 0.06]}, "conductivity_mass_in_electron_masses": {"300 K": [2.3, 2.3, 2.5, 4.7], "600 K": [3.8, 3.8, 4.0, 5.8], "900 K": [5.6, 5.6, 5.7, 7.4]}, "seebeck_mass_in_electron_masses": {"300 K": [1.9, 1.9, 1.9, 1.9], "600 K": [2.0, 2.0, 2.0, 2.0], "900 K": [2.0, 2.0, 1.9, 1.8]}, "highest_power_factor_over_relaxation_time_1e10_W_per_m_K2_s": {"300 K": 4.0, "600 K": 7.0, "900 K": 8.1}, "doping_at_that_power_factor_per_cm3": {"300 K": 1e+20, "600 K": 4e+20, "900 K": 5e+20}, "seebeck_coefficient_at_that_power_factor_microvolt_per_K": {"300 K": -168, "600 K": -178, "900 K": -187}, "gap_of_these_bands_eV": 2.62}, "structure": {"cell": {"a": 30.821, "b": 4.013, "c": 11.699, "beta": 98.32}, "sites": [["K", "8f", 0.0409, 0.1399, 0.1361], ["H", "8f", 0.1144, 0.4316, 0.7409], ["H", "8f", 0.1514, 0.0906, 0.5675], ["H", "8f", 0.1844, 0.4027, 0.1803], ["H", "8f", 0.2228, 0.0669, 1.0094], ["H", "8f", 0.2395, 0.087, 0.3149], ["C", "8f", 0.0861, 0.4291, 0.4501], ["C", "8f", 0.1281, 0.3371, 0.4079], ["C", "8f", 0.1377, 0.4236, 0.2989], ["C", "8f", 0.1592, 0.1586, 0.4831], ["C", "8f", 0.1775, 0.3322, 0.2654], ["C", "8f", 0.199, 0.0702, 0.45], ["C", "8f", 0.2083, 0.1563, 0.3409], ["O", "8f", 0.0819, 0.3536, 0.551], ["S", "8f", 0.0451, 0.3681, 0.8594]], "relaxed_in": "r²SCAN+rVV10", "starting_structure": "a measured one from the Crystallography Open Database"}, "ground_state": {"method": "r²SCAN+rVV10", "program": "dft", "energy_above_hull_meV_per_atom": 159, "magnetic_order": "none"}, "notes_on_the_results": {"notes": ["The bands have a gap of 2.62 eV, against a gap of 2.62 eV without spin–orbit coupling.", "The sums count the calculated bands' states within 1.2 eV of the band edges, with BoltzTraP2's limit on the Fermi function's argument (fd._FD_XMAX) set to 60. For the second set, our script finds the mean squared velocity at each energy in bins of 0.005 meV, on up to eight randomly shifted k-meshes.", "BoltzTraP2 interpolated the bands from 283 k-points that symmetry leaves distinct, and misses further points near the edges by about 1 meV. The crystal's lattice planes lie up to 15.2 Å apart, so each k-point near a band edge was put on a line of 16 across the zone, at right angles to those planes. As a check, the sums were repeated with lines of half as many, and with a Fourier series that is smoother from one line to the next, each time with other random shifts. That changes the given tables of Seebeck coefficients and conductivities by 5% or less, with a coefficient's size taken as at least 86 μV/K and at most 500. Any that it changes by over 5%, or doesn't give, is null, as is an axis's coefficient wherever its conductivity is. So is any mass or power factor that rests on one, or itself changes by over 10%, or whose best doping isn't settled.", "The remaining notes are on the crystal's structure and ground state.", "Its volume ends 5% smaller than in the measured structure from which it began. The calculation leaves out thermal and zero-point expansion."]}, "run_times": {"this_property": ["r²SCAN single point, 2 runs (60 atoms): 10 s (20 k-points) and 17 s (60 k-points) on 16 vCPUs (AMD EPYC).", "r²SCAN single point with band energies, 2 runs (60 atoms, 20 k-points): 14 s (bands at 13 k-points) and 17 s (bands at 29 k-points) on 16 vCPUs (AMD EPYC).", "r²SCAN+SOC single point with band energies, 2 runs (60 atoms, 20 k-points): 48 s (bands at 20 k-points) and 2.4 min (bands at 70 k-points) on 16 vCPUs (Intel Xeon).", "r²SCAN+SOC single point with band energies, 2 runs (60 atoms, 20 k-points): 2.0 min (bands at 116 k-points) and 6.7 min (bands at 115 k-points) on 16 vCPUs.", "BoltzTraP2, band interpolation and Boltzmann transport, 3 runs (60 atoms, 18 bands): from 8 s (145 irreducible k-points) to 23 s (283 irreducible k-points) on 4 vCPUs (AMD EPYC), summing to 45 s.", "Together these used 3.5 vCPU-hours."]}}